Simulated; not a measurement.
{"formula": "Rb2Li14Pb3O14", "space_group": "Immm", "property": "point defect", "of": {"defect": "Al on Pb's site", "site": ["Pb", "2c", 0.5, 0.5, 0]}, "method": {"name": "r²SCAN supercell at one k-point, searched from several starting structures in PBEsol, corrected for its size, and set against HSE06's band edges", "program": "VASP 6.6.1, with our DFT code for the band edges and the permittivity, and pydefect 0.10.1 for the correction", "known_error": "Twenty-four acceptors' levels were 0.26 eV from measured ones on average, and mostly too deep, and localised holes were up to 0.8 eV too deep; formation energies were 0.5 eV off for Schottky and Frenkel pairs, nearly all in halides, and a like calculation of neutral oxygen vacancies was 0.8 eV off."}, "notes": ["Its structure at a charge of +1 isn't described here, and may differ by bonds that are broken or made. Only the nearest neighbours are listed, so longer bonds may be left out. In such a compound of Pb, HSE06's gap may be too wide as well as too narrow, and the levels' depths err with it. The edges' error also passes into the formation energies of charged states, and of those with a shallow or localised carrier.", "The remaining notes are on the crystal's structure and ground state.", "The gap in r²SCAN is typically 20 to 30% too narrow, by our tests."], "caution": "Some of these results are doubtful; see the notes after them.", "structure": {"cell": {"a": 7.27, "b": 7.958, "c": 12.837}, "sites": [["Rb", "4e", 0.2671, 0, 0], ["Li", "4g", 0, 0.3421, 0], ["Li", "8l", 0, 0.3547, 0.2688], ["Li", "16o", 0.2273, 0.344, 0.1345], ["Pb", "2c", 0.5, 0.5, 0], ["Pb", "4i", 0, 0, 0.228], ["O", "4f", 0.2048, 0.5, 0], ["O", "8l", 0, 0.187, 0.3728], ["O", "8l", 0, 0.2184, 0.1289], ["O", "8m", 0.2915, 0, 0.2497]], "relaxed_in": "r²SCAN", "starting_structure": "a calculated one from the Materials Project"}, "values": {"host_band_gap_eV": 3.42, "stable_charges": null, "transition_levels": [{"charges": "+2/+1", "above_valence_band_eV": null, "below_conduction_band_eV": null}, {"charges": "+1/0", "above_valence_band_eV": null, "below_conduction_band_eV": null}, {"charges": "0/-1", "above_valence_band_eV": 1.58, "below_conduction_band_eV": 1.84, "kind": "hole localised at the defect"}], "formation_energy_with_fermi_level_at_valence_band_top_eV": {"+2": 1.16, "+1": null, "0": 1.68, "-1": 3.26}, "formation_energy_with_fermi_level_in_mid_gap_eV": 1.55, "growth_for_these_energies": {"favours_the_defect": "most", "chemical_potentials_from_elements_at_0_K_eV": {"Al": -7.45, "Pb": -1.93}, "in_equilibrium_with": ["O₂ gas at 1000 K and 1 bar", "solid Li₂O from the Materials Project", "solid Li₅AlO₄ from the Materials Project", "solid RbLi₄AlO₄ (structure by analogy)"]}, "unpaired_electrons": {"+2": 1, "+1": 0, "0": 1, "-1": 0}, "capture_of_a_carrier": {"charge_before": 0, "captures": "electron", "zero_phonon_line_eV": 1.84, "relaxation_energy_eV": 1.22, "mean_phonon_energy_meV": 62, "huang_rhys_factor": 19.8, "classical_barrier_to_nonradiative_capture_eV": 0.08, "emission_peak_if_radiative_eV": null, "emission_width_at_300_K_eV": null}}, "ground_state": {"method": "r²SCAN", "program": "our DFT code", "energy_above_hull_meV_per_atom": 0, "magnetic_order": "none"}, "notes_on_the_results": {"notes": ["Charges from +3 to −1 were calculated, in a supercell of 132 atoms whose images lie 10.8 Å apart. There, at one mean-value k-point, away from Γ, VASP relaxed 17 defect structures with PBEsol, and then, with r²SCAN, the best at each charge that the defect held. A relaxation stops, often at its first step in the second functional, once it is predicted to gain under 4 meV more in the first or 8 meV in the second, and that gain is counted. One that runs out of steps may have up to 50 meV left. The size correction (after Kumagai and Oba) uses a static permittivity of 8.5 to 14.4 by axis. Of two sites it is on the one that is lowest at a charge of −1, by 0.27 eV in PBEsol. Its other charges were started only there, and on another site its levels may differ.", "Aligned by the mean electrostatic potential, HSE06's valence-band top lies 0.65 eV below r²SCAN's, and its conduction-band bottom 0.22 eV above r²SCAN's, whose gap is 2.55 eV with the supercell's settings. These values leave out spin–orbit coupling, which widens the ground state's gap by 0.02 eV. Unless it is said below, a deep level stays put while those edges move, so its depth changes by that edge's shift.", "The charges' crossing (+2/−1) lies 0.70 eV above the valence-band top. At the level (0/−1) the hole is localised on a pair of O that were 2.78 Å apart. Its energy is taken from the orbital that it empties, in the distorted cell with that orbital filled, since r²SCAN would spread it out, and moves with the valence-band top from r²SCAN to HSE06.", "At a charge of −1, it has 6 O at 1.97 to 2.04 Å, where Pb had 6 O at 2.15 to 2.21 Å. At a charge of +2, with one unpaired electron and 69% of the atoms' spin on two O, it has 6 O at 1.82 to 2.11 Å, where Pb had 6 O at 2.15 to 2.21 Å, and lies 0.3 Å off the site, and one O atom has moved 1.1 Å off its site, and two O have formed a bond of 1.50 Å. At a charge of 0 the defect has the localised hole. It is shared by two O, which close from 2.78 to 2.47 Å and hold 45% of its orbital each.", "At a charge of 0 the defect can capture an electron from the conduction-band bottom, which frees 1.84 eV. The atoms then move, by 3.4 amu^½ Å in mass-weighted distance, and give 1.22 eV to phonons, so the emission peaks at 0.62 eV. Of that relaxation, 0.32 eV is the correction for the cell's size, mostly for the ions' polarisation beyond it. The motion and its forces are only those within the cell. By the forces that set off that motion, the phonons' mean energy is 62 meV, and so the Huang–Rhys factor is 20. That makes the band 0.65 eV wide at half its height in the cold, and 0.71 eV at 300 K. The two states' parabolas cross 0.08 eV up, which is the classical barrier to capture without light. Any error in HSE06's gap passes into these energies. Stiff modes rule the phonons' mean energy, so the Huang–Rhys factor is a lower bound. By these energies so much of what the capture frees goes to phonons that it would hardly give light, so its peak and width are only for information. The electron is taken from its band's edge, though by this method it first traps itself in this crystal, by 0.41 eV, which would lower the zero-phonon line by as much. In our tests in GaN, this method's emission peaks were 0.15 to 0.9 eV too low.", "The closed shell at a charge of +1 came out unstable beside a stable open one, from whose structure it wasn't started. So a lower form or spin of it may have been missed, and its energy and levels aren't settled. By this method a hole also traps itself in the perfect crystal, by 0.61 eV, so no more than the rest of its depth binds it to the defect.", "These numbers aren't settled, and are only for information. The charges that came out stable are +2, 0 and −1. With the Fermi level at the valence-band top, the formation energy came out at 1.53 eV at a charge of +1. Counted from the valence-band top, the runs put the level (+2/0) at 0.26 eV.", "O₂ is taken as no richer than at 1000 K and 1 bar, and all else is at 0 K. With the Fermi level less than 0.16 eV below the conduction-band bottom its energy is below zero, so it would form until it had pushed the Fermi level back."]}, "run_times": {"this_property": ["Our DFT code, r²SCAN single point (33 atoms, 32 k-points): 19 s on 4 vCPUs (AMD EPYC).", "Our DFT code, HSE06 single point with band energies (33 atoms, 32 k-points, bands at 2 k-points): 2.3 min on 16 vCPUs (AMD EPYC).", "Our DFT code, r²SCAN single point with band energies (33 atoms, 4×4×4 k-mesh, bands at 4 k-points): 7 s on 16 vCPUs (AMD EPYC).", "Our DFT code, r²SCAN DFPT Γ-point phonons, permittivity and Born charges with their ground state (33 atoms, 48 k-points, further k-points of its own for the field's response): 89 s on 16 vCPUs (AMD EPYC).", "pydefect, finite-size charge corrections, 26 runs: 2 to 7 s each on 4 vCPUs (AMD EPYC), summing to 72 s.", "Its runs, timed or not, include those on the perfect crystal, and any on an element, but not those behind its hull of competing phases."]}}